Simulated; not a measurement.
{"material": "amorphous Hf₈₁Al₁₉ oxide", "nominal_atomic_percent": {"Al": 6.54, "Hf": 27.88, "O": 65.58}, "how_its_cells_were_made": "The learned potential PET-MAD-S 1.6 cooled 6 melts of about 99 atoms (starting temperature 4300 to 4500 K) at 96 to 290 K/ps, with its pressure corrected to DFT's, to 45% of their starting temperature, and then to 300 K in a few ps. VASP, in r²SCAN+rVV10 without spin, then relaxed each glass's atoms and volume at 0 K. Springs kept the hot anions from pairing. So fast a quench leaves more disorder than a real glass has, and the composition may really crystallise or unmix.", "cells": 6, "density": {"method": "The volume that VASP's r²SCAN+rVV10 gave after the learned potential's quench.", "known_error": "It was 4% from the measured density (root mean square) in 45 oxide glasses and dense films.", "g_per_cm3": 8.68}, "thermal_conductivity": {"method": "Calculated by the harmonic theory of Allen and Feldman, in r²SCAN+rVV10 without spin, by our plane-wave PAW DFT code. That relaxed each cell's atoms again at its volume, to 0.003 eV/Å, and found its force constants by perturbation theory, at 500 eV and Γ. They were interpolated to 4×4×4 wavevectors, with the long-ranged forces of the Born charges. A mode's diffusivity sums its couplings to the others by the heat flux, and we gave that sum's delta function a Gaussian's standard deviation of 1.2 to 1.3 meV, which is four spacings of the lower half of the modes. The modes have Bose–Einstein statistics, and the structure is frozen at every temperature. Anharmonicity, the long free paths of sound waves, any electrons' heat and a film's interfaces are left out.", "known_error": "It usually reads low, and it failed its check on films. For about 55 bulk oxide glasses at room temperature, it gave a median 0.8 of the measured value, and 0.65 to 1.1 for eight in ten. About a quarter of those were measured as diffusivities, which we multiplied by our own heat capacities. For 19 oxide and nitride films the median was 0.8 too, but that range was 0.5 to 1.6, and it predicted the changes between one laboratory's films no better than assuming none. In–Zn and In–Ga–Zn oxides read 0.45 to 0.75, and no oxide of Hf or Zr could be checked. Other temperatures are nearly unchecked, and the cold values can be much lower still, as Si₃N₄'s was at 100 K.", "numerical_tests": "In tests on three to fourteen oxide cells each, other k-points, a higher cutoff or HSE06 moved the value at 300 K by under 2%. Twice the atoms moved Al₂O₃'s by 2%, and SiO₂'s by −1 ± 8%. VASP's force constants, with our own sum, agreed within 3% in two cells.", "at_300_k_w_per_m_k": 0.868, "its_standard_error_over_the_cells": 0.02, "by_cell_at_300_k_w_per_m_k": {"1": 0.896, "2": 0.831, "3": 0.933, "4": 0.86, "5": 0.811, "6": 0.879}, "thermal_diffusivity_at_300_k_mm2_per_s": 0.337, "by_temperature_w_per_m_k": {"100 K": 0.402, "150 K": 0.568, "200 K": 0.699, "250 K": 0.797, "300 K": 0.868, "400 K": 0.959, "500 K": 1.01, "600 K": 1.04}}, "minimum_thermal_conductivity": {"method": "Cahill and Pohl's formula, for comparison, with the speeds of sound from Voigt's averages of VASP's r²SCAN+rVV10 elastic constants. For those a learned potential proposed how the ions follow a strain.", "known_error": "For about 75 oxides and nitrides, the value at 300 K was a median 1.0 times the measured one, and 0.7 to 1.6 for eight in ten. Such cells' Young's moduli average about a fifth under the measured ones, so the speeds are probably a tenth low.", "longitudinal_and_transverse_speeds_km_per_s": [5.11, 2.65], "at_300_k_w_per_m_k": 0.98, "at_high_temperature_w_per_m_k": 1.1}, "thermodynamics": {"method": "Our harmonic sums over the same r²SCAN+rVV10 modes of our DFT code, at constant volume.", "known_error": "They weren't checked against measurements. They leave out anharmonicity, expansion, the glass transition and the configurational entropy.", "heat_capacity_j_per_g_k": {"100 K": 0.119, "150 K": 0.18, "200 K": 0.23, "250 K": 0.268, "300 K": 0.296, "400 K": 0.333, "500 K": 0.354, "600 K": 0.367}, "vibrational_entropy_at_300_k_j_per_k_and_mole_of_atoms": 19.1, "zero_point_energy_mev_per_atom": 71.3}, "vibrations": {"method": "Our sums over the same harmonic r²SCAN+rVV10 modes and Allen–Feldman diffusivities of our DFT code, with the cells pooled. A participation ratio is 1 where all atoms share a mode's energy equally.", "known_error": "They weren't checked against measurements. In four cells of various glasses, VASP's wavenumbers agreed within about 5 cm⁻¹ (root mean square). So small a cell describes the lowest band poorly, and overstates a localised mode's participation ratio.", "columns": ["per cent of the modes", "their mean diffusivity in mm²/s", "per cent of the conductivity at 300 K", "their mean participation ratio at Γ", "per cent of the infrared intensity at Γ, by the Born charges of every cell"], "by_wavenumber_per_cm": {"0 to 50": [1.5, 0.841, 5.1, 0.15, 0.1], "50 to 100": [7.4, 0.477, 14.0, 0.22, 0.7], "100 to 150": [9.4, 0.381, 14.0, 0.24, 1.2], "150 to 200": [8.3, 0.336, 10.6, 0.31, 3.1], "200 to 250": [7.7, 0.26, 7.2, 0.35, 5.7], "250 to 300": [6.9, 0.286, 6.9, 0.36, 10.7], "300 to 350": [6.8, 0.318, 7.1, 0.36, 13.9], "350 to 400": [6.7, 0.323, 6.7, 0.36, 11.4], "400 to 450": [6.7, 0.316, 6.0, 0.35, 10.3], "450 to 500": [7.1, 0.312, 5.9, 0.34, 10.7], "500 to 550": [6.9, 0.299, 5.0, 0.33, 8.8], "550 to 600": [5.6, 0.279, 3.5, 0.3, 6.9], "600 to 650": [4.6, 0.3, 2.7, 0.28, 4.8], "650 to 700": [3.9, 0.304, 2.1, 0.29, 3.3], "700 to 750": [3.8, 0.283, 1.7, 0.25, 2.6], "750 to 800": [3.2, 0.217, 1.0, 0.18, 2.1], "800 to 850": [2.4, 0.153, 0.5, 0.12, 2.3], "850 to 900": [0.9, 0.111, 0.1, 0.06, 1.0], "900 to 950": [0.3, 0.024, 0.0, 0.03, 0.3]}}, "dielectric_response": {"method": "Perturbation theory in r²SCAN+rVV10 by our DFT code, on a shifted 2×2×2 mesh, with the ions' part from the harmonic modes at Γ. One soft mode can dominate that part in a cell, so these are medians over every cell.", "known_error": "These weren't themselves checked against measurements. In 356 oxide cells both constants were a median 2% above those of a method in VASP, whose static constant erred by about 25% against measured oxides. That one was 1.6 to 1.8 times too high for five of nine films with much La or Zr, and only 0.4 to 0.6 of the four highest measured constants, those of Nb₂O₅, SrTa₂O₆, LaLuO₃ and a bismuth borate.", "electronic_dielectric_constant": 4.19, "static_dielectric_constant": 18.3, "mean_born_charges_e": {"Al": 3.06, "Hf": 4.93, "O": -2.4}}, "notes_on_the_results": {"remarks": ["1 of the 6 melts showed Bragg peaks at first, and ended amorphous only when cooled again, faster."]}, "run_times": ["r²SCAN+rVV10 relaxation, perturbation theory with a field and Allen–Feldman sums in our DFT code, 6 runs (96 to 104 atoms): 704 to 728 s each on 16 vCPUs (AMD EPYC)."]}